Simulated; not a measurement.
{"formula": "La2O3", "space_group": "P-3m1", "property": "the elastic constants, and the bulk, shear and Young's moduli", "method": {"name": "small strains, starting from the crystal as relaxed in rVV10", "program": "VASP 6.6.1", "run_in": "rVV10", "as_run": ["VASP strained the relaxed crystal, in rVV10."], "by_quantity": ["bulk modulus: rVV10, Hill's mean"], "in_general": "The cell is strained slightly along each independent direction, its atoms are relaxed, and the elastic constants are read from the stresses, in the ground state's own method and magnetic order. The moduli are Hill's means for a dense polycrystal at 0 K. They say how a perfect crystal gives at first, and nothing of when it yields or breaks. Our DFT code, VASP or ABINIT gives the forces and stresses, and our own scripts fit the constants to them. Outside our DFT code they also relax the atoms, and they correct VASP's stress for its cutoff."}, "notes": ["VASP strained the relaxed crystal, in rVV10."], "caution": "Some of these results are doubtful; see the notes after them.", "structure": {"cell": {"a": 3.961, "c": 6.199}, "sites": [["La", "2d", "1/3", "2/3", 0.2462], ["O", "1a", 0, 0, 0], ["O", "2d", "1/3", "2/3", 0.646]], "relaxed_in": "rVV10", "starting_structure": "a calculated one from the Materials Project"}, "values": {"bulk_modulus_in_GPa": 116, "shear_modulus_in_GPa": 41, "Young's_modulus_in_GPa": 110}, "notes_on_the_results": {"notes": ["Elastic constants in GPa (atoms relaxed under strains of about 1%, x along a and y in the plane of a and b): C₁₁ = 199, C₁₂ = 119, C₁₃ = 80.4, C₃₃ = 132, C₄₄ = 60.2, C₁₄ = 28.5.", "A polycrystal, by Hill's mean: bulk modulus 116 GPa, shear modulus 41.0 GPa, Young's modulus 110 GPa, Poisson's ratio 0.34. The crystal is so anisotropic that the mean is only a rough guide, since Reuss's and Voigt's bounds put the shear modulus between 33.2 and 48.8 GPa."]}, "run_times": {"this_calculation": ["The learned potential PET-OMat, finite-difference Hessian to precondition DFT's relaxation, 4 runs (5 atoms): 9 to 10 s each on 4 vCPUs (AMD EPYC), summing to 39 s.", "VASP, rVV10 relaxation in a fixed cell for the elastic constants, 4 runs (5 atoms, 288 k-points, 3 steps): 2.1 to 2.2 min each on 16 vCPUs (AMD EPYC), summing to 8.7 min.", "Together these used 2.4 vCPU-hours."]}}